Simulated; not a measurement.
{"formula": "Rb2SrMgBr6", "space_group": "P2_1/c", "property": "spin–orbit splittings at the band edges", "method": {"name": "r²SCAN with spin–orbit coupling", "program": "dft", "known_error": "In our tests on 11 semiconductors with no atom heavier than tellurium, r²SCAN's split-off energies were typically 5% under the measured ones (in Carrier and Wei, arXiv:cond-mat/0403409), while its gaps are usually too narrow, and its spin splittings have had only one test against measurement (Sakano et al., arXiv:1205.3005)."}, "notes": ["The bands, and so the gap, were made self-consistent with spin–orbit coupling, with no atom moved.", "The crystal has an inversion, which with time reversal keeps every level twofold, so no band's spins are split.", "The remaining notes are on the crystal's structure and ground state.", "The gap of a halide in r²SCAN+rVV10 is typically 25 to 35% too narrow, by our tests."], "structure": {"cell": {"a": 7.637, "b": 7.936, "c": 13.39, "beta": 124.45}, "sites": [["Rb", "4e", 0.2725, 0.066, 0.752], ["Sr", "2a", 0, 0, 0], ["Mg", "2d", 0.5, 0, 0.5], ["Br", "4e", 0.1862, 0.0114, 0.2653], ["Br", "4e", 0.2521, 0.6859, 0.0398], ["Br", "4e", 0.3579, 0.2155, 0.0405]], "relaxed_in": "r²SCAN+rVV10", "starting_structure": "a calculated one from the Alexandria database"}, "values": {"r²SCAN_gap_without_the_coupling_eV": 5.1, "r²SCAN_gap_with_the_coupling_eV": 5.03, "valence_top_at": "Γ", "conduction_bottom_at": "Γ", "valence_spin_splitting_meV": 0, "valence_spin_splitting_coefficient_α_eV_Å": 0, "conduction_spin_splitting_meV": 0, "conduction_spin_splitting_coefficient_α_eV_Å": 0}, "ground_state": {"method": "r²SCAN+rVV10", "program": "dft", "energy_above_hull_meV_per_atom": 25, "magnetic_order": "none"}, "notes_on_the_results": {"notes": ["Without the coupling, neither edge is a threefold level that lies clear of the other bands, so no split-off energy is given."]}, "run_times": {"this_property": ["r²SCAN single point (20 atoms, 18 k-points): 21 s on 4 vCPUs (Intel Xeon).", "r²SCAN single point (20 atoms, 75 k-points): 16 s on 16 vCPUs (Intel Xeon).", "r²SCAN single point with band energies, 3 runs (20 atoms, 18 k-points): from 10 s (bands at 17 k-points) to 30 s (bands at 67 k-points) on 16 vCPUs (Intel Xeon), summing to 55 s.", "r²SCAN+SOC single point with band energies (20 atoms, 18 k-points, with a search for the band edges over many further k-points): 33 s on 16 vCPUs (Intel Xeon).", "Together these used 29 vCPU-minutes."]}}